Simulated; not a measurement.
{"formula": "MoO3", "space_group": "Pnma", "property": "Bader charges", "method": {"name": "r²SCAN+rVV10, with Bader's analysis of the density", "program": "our DFT code", "known_error": "In our tests on over 100 crystals, our DFT code's and VASP's mean charges of an element differed by 0.01 e in the median, and by about 0.3 e at most, in perchlorates, where our DFT code's match a calculation with all the electrons."}, "notes": ["Sites are numbered by element in the order of the structure's list, and are given only where an element's atoms differ by 0.05 e or more.", "A Bader charge is not an oxidation state: in a salt it's usually smaller, and in an alloy it also counts how the atoms share the space.", "Our own script averages the atoms' charges, and gives any maximum of the density on a bond between two like atoms of a non-metal or metalloid to those atoms.", "The remaining notes are on the crystal's structure and ground state.", "A real form can lie above another if it is made at high pressure or temperature. DFT can also misrank two forms, as r²SCAN puts rutile above anatase, and hcp Co above bcc.", "The gap in r²SCAN+rVV10 is typically 20 to 30% too narrow, by our tests."], "caution": "The crystal's structure or ground state is in some doubt; see the notes after the results.", "structure": {"cell": {"a": 13.766, "b": 3.677, "c": 3.907}, "sites": [["Mo", "4c", 0.105, 0.25, 0.0779], ["O", "4c", 0.0889, 0.25, 0.5205], ["O", "4c", 0.2256, 0.25, 0.0345], ["O", "4c", 0.4338, 0.25, 0.4999]], "relaxed_in": "r²SCAN+rVV10", "starting_structure": "a measured one from the Crystallography Open Database"}, "values": {"mean_charges_e": {"Mo": 2.81, "O": -0.94}, "charges_of_unlike_sites_e": {"O1": -0.95, "O2": -0.74, "O3": -1.13}, "mean_basin_volumes_Å3": {"Mo": 9.2, "O": 13.4}}, "ground_state": {"method": "r²SCAN+rVV10", "program": "our DFT code", "energy_above_hull_meV_per_atom": 24, "magnetic_order": "none"}, "notes_on_the_results": {"notes": ["The remaining notes are on the crystal's structure and ground state.", "The crystal lies 24 meV per atom above another structure of this formula, in space group P2_1/c."]}, "run_times": {"this_property": ["Our DFT code, r²SCAN+rVV10 single point with Bader charges (16 atoms, 196 k-points): 38 s on 4 vCPUs (AMD EPYC)."]}}